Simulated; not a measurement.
{"formula": "CsErNb6Br18", "space_group": "P-31c", "property": "band gap under pressure", "method": {"name": "r²SCAN+rVV10, from cells of slightly less and more volume with the shape and atoms relaxed, at 0 K", "program": "our DFT code", "known_error": "In our tests of r²SCAN on nine mostly stiff crystals without moments, the gap's dE/d ln V was on average 1.0 eV from the measured one and its dE/dP 7 meV per GPa, though a soft crystal's error per GPa can be many times that; none of those tests used our PAW files with 4f in the core."}, "notes": ["With 4f held in the core, the band edges are those of the other electrons, and the real crystal may have a 4f level between them.", "The remaining notes are on the crystal's structure and ground state.", "Er is calculated as trivalent, with its 4f electrons held in the core, so their moment and levels are left out. Its PAW file is pslibrary's, regenerated with an added f projector that was set by agreement with VASP."], "caution": "Some of these results are doubtful; see the notes after them.", "values": {"gap_slope_with_pressure_meV_per_GPa": -35.7, "gap_slope_with_log_volume_eV": 0.92, "least_direct_gap_slope_with_log_volume_eV": 0.96, "hydrostatic_bulk_modulus_GPa": 25.8}, "structure": {"cell": {"a": 9.685, "c": 18.114}, "sites": [["Cs", "2c", "1/3", "2/3", 0.25], ["Er", "2d", "2/3", "1/3", 0.25], ["Nb", "12i", 0.0376, 0.1907, 0.566], ["Br", "12i", 0.0446, 0.2348, 0.338], ["Br", "12i", 0.0821, 0.4513, 0.6619], ["Br", "12i", 0.1447, 0.4236, 0.0009]], "relaxed_in": "r²SCAN+rVV10", "starting_structure": "a calculated one from the Materials Project"}, "ground_state": {"method": "r²SCAN+rVV10", "program": "our DFT code", "energy_above_hull_meV_per_atom": 0, "band_gap_eV": 1.05, "magnetic_order_without_4f_moments": "none"}, "notes_on_the_results": {"notes": ["With 2% less and more volume (steps of 0.02 in ln V), and the shape and atoms relaxed, the pressure changes by +0.56 and −0.47 GPa, which is a bulk modulus of 25.8 GPa. Each 1% of volume changes a by 0.36% and c by 0.27%.", "The r²SCAN+rVV10 gap changes by −18 meV when squeezed and by +18 meV when stretched, so dE/d ln V is 0.92 eV and dE/dP is −35.7 meV per GPa.", "The least direct gap changes by −18 meV when squeezed and by +20 meV when stretched, so its dE/d ln V is 0.96 eV and its dE/dP is −37.1 meV per GPa.", "A slope of under 1 eV in the volume is within the method's error, so even its sign is unsure.", "The remaining notes are on the crystal's structure and ground state.", "At its size, the gap in r²SCAN+rVV10 is typically 20 to 40% too narrow, by our tests, and can be under half the real one."]}, "run_times": {"this_property": ["Our DFT code, r²SCAN+rVV10 relaxation in a fixed cell, 5 runs (52 atoms, 32 k-points): from 17 s (1 step) to 68 s (5 steps) on 16 vCPUs (AMD EPYC), summing to 3.5 min.", "Our DFT code, r²SCAN+rVV10 single point with band energies, 3 runs (52 atoms, 12 k-points, bands at 12 k-points): 13 to 21 s each on 16 vCPUs (AMD EPYC), summing to 48 s.", "Together these used 68 vCPU-minutes."]}}